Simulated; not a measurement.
{"formula": "Fe6GaB2", "space_group": "Immm", "property": "magnetic moments under pressure", "method": {"name": "r²SCAN, from cells of slightly less and more volume with the shape and atoms relaxed, at 0 K", "program": "dft", "known_error": "In our tests of r²SCAN on three strongly magnetic metals, the net moment's fall with pressure was within 12% of the measured one in two of them, but three times too small in YFe₂, and in 29 crystals whose d ln m/d ln V was 1 or more, another meta-GGA found no magnetic order in half, and typically differed by a factor of two in the rest."}, "notes": ["The remaining notes are on the crystal's structure and ground state.", "r²SCAN puts the magnetic metals Cr, Fe and Co too low in energy beside many of their compounds, so one that has been made can seem unstable, most of all where that element is among its competing phases.", "r²SCAN can give a metal moments that are too large, or that the real one lacks, and can choose the wrong order."], "values": {"log_moment_slope_with_log_volume": 0.76, "hydrostatic_bulk_modulus_GPa": 185}, "structure": {"cell": {"a": 6.694, "b": 7.172, "c": 7.781}, "sites": [["Fe", "8l", 0, 0.2212, 0.2464], ["Fe", "8m", 0.2995, 0, 0.318], ["Fe", "8n", 0.2904, 0.2009, 0], ["Ga", "2a", 0, 0, 0], ["Ga", "2c", 0.5, 0.5, 0], ["B", "4g", 0, 0.3676, 0], ["B", "4j", 0.5, 0, 0.1113]], "relaxed_in": "r²SCAN", "starting_structure": "a calculated one from the Alexandria database"}, "ground_state": {"method": "r²SCAN", "program": "dft", "energy_above_hull_meV_per_atom": 77, "magnetic_order": "ferromagnetic"}, "notes_on_the_results": {"notes": ["With 2% less and more volume (steps of 0.02 in ln V), and the shape and atoms relaxed, in the same magnetic order, the pressure changes by +3.90 and −3.49 GPa, which is a bulk modulus of 185 GPa. Each 1% of volume changes a by 0.31%, b by 0.42% and c by 0.27%.", "The integral of the spin density's size, which is 1.84 μB per atom, changes by −1.50% when squeezed and by +1.55% when stretched, so d ln m/d ln V is 0.76. The net moment changes by −0.184 and +0.198 μB per formula unit."]}, "run_times": {"this_property": ["r²SCAN relaxation in a fixed cell, 6 runs (18 atoms, 500 k-points, spin-polarised): from 29 s (3 steps) to 4.8 min (5 steps) on 16 vCPUs, summing to 8.5 min."]}}